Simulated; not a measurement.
{"step": "dmap* → CH3N(CH3)CH2C(CH3)O* + H*", "abbreviations": {"dmap": "1-dimethylamino-2-propoxide, C5H12NO"}, "face": "NiSi(111)", "about": "Part of a network of reactions for the thermal atomic layer deposition of NiSi on itself. The slab was cut from the crystal at rev-vdW-DF2's lattice (a = 5.156, b = 3.364, c = 5.600 Å), and is 8.2 Å thick, with its lowest 57% of atoms held and Ni and Si outermost. In rev-vdW-DF2 it had the lowest surface energy, by only 1 to 3%, of 39 endings of 9 low-index faces that aren't polar, each in its smallest cell, at chemical potentials midway between those of the film's equilibria with its two neighbouring solids. In rev-vdW-DF2's tests of this slab with Cl, CO and an adatom, a finer k-mesh than the energies' moved an energy of adsorption by up to 0.01 eV (0.8%), a wider cell (where the site was the same) by 0.009 eV (0.7%), and more held layers by 0.03 eV (2.3%), where the percentages are of those energies' mean size.", "method": "Plane-wave PAW DFT in our DFT code. rev-vdW-DF2 made the structures and vibrations, from starts that learned potentials proposed, and r²SCAN+rVV10, optB88-vdW and RPBE are single points on those structures. optB88-vdW is close kin to rev-vdW-DF2, so their agreement shows little, and RPBE has no dispersion, so it binds large fragments too weakly. A star marks what is adsorbed. Each fragment is alone in its cell on a clean face, where a film that grows is crowded and rough. Energies are electronic, with no zero-point energy unless they say so. The slab is Ni42Si48, with its lowest 51 atoms held, in a cell of 1.16 nm² by 25 Å, with a dipole correction. Its k-mesh is 2×2 shifted for structures and 3×3 shifted for energies, which are extrapolated from a Gaussian smearing of 0.2 eV. Each energy had a search for lower electronic states. rev-vdW-DF2's also tested for a magnet, and the other methods have spin only where it found one. Wavenumbers are with the slab held still, so by the reduced mass the stretch of a bond to one of its atoms is too low, by up to about half where that atom is much the lighter. Reactants and products are each at their lowest found, and apart, from runs that aren't among those timed here. Atoms count as bonded within 1.22 times the sum of their covalent radii plus 0.1 Å, and hollows of different stacking aren't told apart.", "search": "The learned potential PET-MAD began 18 scans and 40 guesses with the bonds half made, and refined the lowest, which it also tried at 24 other places. Another learned potential climbed from 32 copies of the lowest tops. DFT tried 2 of the lowest paths, and a lower one may exist. Moves between sites and conformers are taken to be faster than the step. One calculator jumped between all these structures, which is the likely cause of any warning on its trajectory's energy.", "known_errors": ["Against 15 barriers of small molecules on Ru, Rh, Ir and NiAl, derived from measurements (three are those of functionals that match molecular beams, one of them RPBE), the mean absolute error was 0.41 eV (46% of the mean size) in rev-vdW-DF2, 0.50 (55%) in r²SCAN+rVV10, 0.35 (39%) in optB88-vdW and 0.16 (18%) in RPBE. On average rev-vdW-DF2 put the 7 from the gas 0.56 eV (77%) too low, the 5 splittings on the surface 0.29 eV (31%) too low and the 3 recombinations 0.28 eV (22%) too high. In rev-vdW-DF2, 29 differences between them of over 0.2 eV (0.87 on average) were 58% off, and 86% had the right sign. So rev-vdW-DF2 missed our pass mark (0.2 eV and 25%, with differences under 50% off and 85% right in sign). RPBE met it. Trends between faces are barely tested. No measured case had a halogen, a precursor or a large ligand, or was on Mo or a silicide.", "A random 162 steps were searched again on PET-MAD alone, about three times as hard and from another seed. In rev-vdW-DF2 its top was over 0.1 eV lower (about 14% of a typical barrier) in 24, and that much higher in 11. Only 10 of the lower ones were converged saddles that lead to the products, and those were at most 0.5 eV lower.", "As a test of the program alone, VASP made r²SCAN+rVV10 single points on the same structures for 1099 steps of smaller fragments without spin. Its barriers differed from our DFT code's by a mean 0.004 eV (0.6% of their mean size), and by at most 0.03."], "outcome": "The top is a saddle that was converged on DFT's forces, with a negative curvature along its mode. DFT relaxations from its two sides gave the structures before and after it. Those could stop at 0.05 eV/Å, so either may be a shelf and no true minimum.", "top_above_the_reactants_eV": {"rev-vdW-DF2": 1.37, "r²SCAN+rVV10": 1.34, "optB88-vdW": 1.51, "RPBE": 1.61, "range": "0.27 eV, 19% of their mean size (0.17 eV without RPBE)"}, "reaction_energy_eV": {"rev-vdW-DF2": -0.32, "r²SCAN+rVV10": -0.51, "optB88-vdW": -0.29, "RPBE": -0.06, "range": "0.45 eV, 153% of their mean size (0.22 eV without RPBE)", "signs": "agree"}, "rates": {"about": "By transition-state theory, at kT/h over the highest in free energy of the top and the two sides, with no tunnelling, diffusion or count of equivalent paths. Where two fragments meet, a constant is per site, and is to be multiplied by both coverages. The adsorbate's atoms vibrate harmonically on a rigid slab, with imaginary modes and those under 50 cm⁻¹ raised to that, which understates the entropy of what is loosely bound.", "°C": [200, 300, 400], "forward": {"rev-vdW-DF2_zero_point_change_to_the_top_eV": -0.17, "rev-vdW-DF2_prefactor_over_the_top_at_300_°C_per_s": "2.7e+12", "log10_rate_constant_per_s": {"rev-vdW-DF2": [-0.5, 1.8, 3.5], "r²SCAN+rVV10": [-0.2, 2.1, 3.7], "optB88-vdW": [-1.9, 0.6, 2.5], "RPBE": [-3.0, -0.3, 1.7], "range": [2.8, 2.4, 2.0], "range_without_RPBE": [1.7, 1.5, 1.2]}}, "backward": {"rev-vdW-DF2_zero_point_change_to_the_top_eV": -0.05, "rev-vdW-DF2_prefactor_over_the_top_at_300_°C_per_s": "1.4e+13", "log10_rate_constant_per_s": {"rev-vdW-DF2": [-4.5, -1.3, 0.9], "r²SCAN+rVV10": [-6.1, -2.7, -0.3], "optB88-vdW": [-5.5, -2.2, 0.1], "RPBE": [-4.3, -1.2, 1.0], "range": [1.8, 1.5, 1.3], "range_without_RPBE": [1.6, 1.4, 1.2]}}}, "in_rev-vdW-DF2": {"apart": {"dmap*": "O to 1 Si; N to 1 Si", "CH3N(CH3)CH2C(CH3)O*": "C to 1 Si; O to 1 Si; N to 1 Si", "H*": "H to 1 Si"}, "along_the_path": {"before": {"eV_against_the_top_on_the_structures_mesh": -1.14, "parting_C5–H6_Å": 1.11, "bonded": "O to 1 Si; N to 1 Si"}, "top": {"eV_against_the_top_on_the_structures_mesh": 0.0, "parting_C5–H6_Å": 1.64, "bonded": "C to 1 Ni; H to 1 Ni; O to 1 Si; N to 1 Si"}, "after": {"eV_against_the_top_on_the_structures_mesh": -0.69, "parting_C5–H6_Å": 2.66, "bonded": "C to 1 Ni and 1 Si; H to 1 Ni and 1 Si; O to 1 Si; N to 1 Si"}}, "at_the_top": {"bonds_to_the_slab_Å": {"C5–Ni(s)": [2.19], "H6–Ni(s)": [1.49], "O7–Si(s)": [1.72], "N11–Si(s)": [2.04]}, "own_bonds_Å": {"C1–C5": 1.53, "C5–O7": 1.44, "C5–C8": 1.52, "C8–N11": 1.5, "N11–C12": 1.49, "N11–C16": 1.5}, "bader_charge_e": -0.99, "bader_charges_e": {"C1": 0.02, "C5": 0.34, "O7": -1.29, "C8": 0.29, "N11": -1.12, "C12": 0.27, "C16": 0.26}, "work_function_eV": {"clean": 4.92, "with_it": 3.58}, "d_band_centre_of_the_bonded_atoms_when_clean_eV": -2.02, "largest_move_of_a_slab_atom_Å": 0.25, "wavenumbers_cm-1": "918i 86 110 124 164 198 215 238 270 283 292 328 335 359 397 457 491 511 570 634 786 827 906 933 971 980 1021 1051 1080 1131 1156 1172 1208 1281 1342 1356 1380 1404 1413 1418 1422 1432 1434 1442 1448 1974 2887 2917 2934 2939 2985 2993 3003 3017 3019 3042 3060", "structure_Å": "C1 0.00 0.00 2.77; H2 -0.67 -0.05 3.65; H3 1.04 0.10 3.11; H4 -0.09 -0.94 2.21; C5 -0.44 1.16 1.88; H6 0.95 0.87 1.07; O7 -1.83 0.95 1.57; C8 -0.17 2.46 2.64; H9 -0.65 2.41 3.64; H10 0.92 2.53 2.79; N11 -0.62 3.74 2.02; C12 0.17 4.85 2.64; H13 0.08 4.79 3.73; H14 -0.22 5.82 2.29; H15 1.22 4.77 2.33; C16 -2.06 3.98 2.35; H17 -2.65 3.10 2.06; H18 -2.41 4.86 1.81; H19 -2.15 4.14 3.44; Ni(s) 0.32 1.45 -0.16; Si(s) -1.89 0.73 -0.13; Si(s) -0.29 3.71 0.01"}}, "run_times": ["a search for a fragment's poses with the learned potential PET-MAD (109 atoms): 929 s on 16 vCPUs (AMD EPYC).", "a search for a step's saddles with the learned potential PET-MAD (109 atoms): 1,743 s on 16 vCPUs (Intel Xeon).", "rev-vdW-DF2 search for a saddle and its ends in our DFT code, with the learned potential PET-MAD choosing the steps (109 atoms): 599 s on 16 vCPUs (AMD EPYC).", "rev-vdW-DF2 relaxation of a slab in our DFT code (90 atoms): 40 s on 16 vCPUs (AMD EPYC).", "rev-vdW-DF2 single point on a slab in our DFT code, with a search for lower electronic states, 3 runs (90 to 109 atoms): 27 to 268 s each on 16 vCPUs (AMD EPYC).", "r²SCAN+rVV10 single point on a slab in our DFT code, with a search for lower electronic states, 2 runs (90 to 109 atoms): 126 to 312 s each on 16 vCPUs (AMD EPYC, Intel Xeon).", "optB88-vdW single point on a slab in our DFT code, with a search for lower electronic states, 2 runs (90 to 109 atoms): 44 to 52 s each on 16 vCPUs (AMD EPYC).", "RPBE single point on a slab in our DFT code, with a search for lower electronic states, 2 runs (90 to 109 atoms): 29 to 110 s each on 16 vCPUs (AMD EPYC, Intel Xeon).", "searches for saddles and their ends with a learned potential, and not DFT (109 atoms): 24 s on one shared H100.", "rev-vdW-DF2 force constants of an adsorbate by finite differences in our DFT code, 4 runs (109 atoms): 531 to 1,998 s each on 16 vCPUs (AMD EPYC, Intel Xeon)."]}